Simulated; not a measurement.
{"formula": "Ag2HgSiSeS3", "space_group": "Cm", "property": "surface energy and band edges", "of": {"face": "(1 1 -1)", "terminations": ["half a plane of Hg, with S at 0.72 Å beneath it as cut", "half a plane of Hg, with S at 0.97 Å beneath it as cut"]}, "method": {"name": "r²SCAN on a slab", "program": "dft"}, "notes": ["The cut leaves half of one plane on each side, and a face that ends in a whole plane can have very different values.", "The cut breaks 5.5 Ag–S (2.52 to 2.55 Å), 4.1 Hg–S (2.63 Å) and 1.4 Hg–Se (2.62 Å) bonds per nm², for the two new faces together.", "The slab's two sides differ, so its energy and stress are their means, and any pair of numbers is in the order of the terminations.", "The slab is bare and stoichiometric. A learned potential (PET-OMat) chose its cut and starting positions, from which r²SCAN relaxed it, with its middle held.", "The values leave out spin–orbit coupling.", "The remaining notes are on the crystal's structure and ground state.", "r²SCAN puts Cu's and Ag's filled d levels too high, so such a compound's gap is typically 0.6 to 1.1 eV too narrow, and can close."], "caution": "Some of these results are doubtful; see the notes after them.", "structure": {"cell": {"a": 8.042, "b": 7.894, "c": 7.048, "beta": 124.17}, "sites": [["Ag", "4b", 0, 0.2235, 0], ["Hg", "2a", 0.4658, 0, 0.4936], ["Si", "2a", 0.9671, 0, 0.4786], ["Se", "2a", 0.3106, 0, 0.7364], ["S", "2a", 0.8572, 0, 0.6923], ["S", "4b", 0.3718, 0.2835, 0.2588]], "relaxed_in": "r²SCAN", "starting_structure": "a calculated one from the Open Quantum Materials Database", "slab": {"atoms": 48, "thickness_A": 15.2, "surface_cell": {"a": 7.04, "b": 10.74, "gamma": 104.5}}}, "values": {"mean_surface_energy_J_per_m2": null, "ionisation_energy_eV": null, "electron_affinity_eV": null}, "ground_state": {"method": "r²SCAN", "program": "dft", "energy_above_hull_meV_per_atom": 29, "magnetic_order": "none"}, "notes_on_the_results": {"notes": ["More than 3.5 Å below the face, neighbouring atoms move 0.5 Å against each other as the slab relaxes, so it may no longer be a piece of this crystal. So its figures are unreliable, and none is given as a value."], "on_the_method": {"known_error": "None applies, since it gives no value."}}, "run_times": {"this_property": ["The learned potential PET-OMat, first guess at the structure, which DFT may not use (8 atoms): 11 s on 4 vCPUs (AMD EPYC).", "The learned potential PET-OMat, screening and relaxations of candidate slabs, 4 runs (at most 128 atoms): from 68 s (1 face) to 3.7 min (13 faces) on 16 vCPUs, summing to 7.3 min.", "r²SCAN single point, 7 runs: from 13 s (16 atoms, 84 k-points) to 1.7 min (16 atoms, 624 k-points) on 16 vCPUs, summing to 6.3 min.", "r²SCAN single point, 3 runs: from 18 s (8 atoms, 150 k-points) to 2.8 min (64 atoms, 12 k-points, cell with vacuum) on 4 vCPUs, summing to 3.4 min.", "r²SCAN single point, 3 runs: from 6 s (16 atoms, 624 k-points) to 10 s (64 atoms, 48 k-points, cell with vacuum) on one H100 GPU, summing to 25 s.", "r²SCAN relaxation in a fixed cell, 2 runs (12 k-points, cell with vacuum): 2.1 min (48 atoms, 7 steps) and 2.3 min (64 atoms, 8 steps) on 16 vCPUs (AMD EPYC).", "r²SCAN single point with band energies, 2 runs (cell with vacuum): 33 s (40 atoms, 16 k-points, bands at 20 k-points) and 82 s (64 atoms, 12 k-points, bands at 17 k-points) on 16 vCPUs (AMD EPYC).", "r²SCAN single point with band energies (8 atoms, 75 k-points, bands at 1 k-point): 14 s on 4 vCPUs (Intel Xeon).", "r²SCAN relaxation in a fixed cell, 3 runs (cell with vacuum): from 26 s (24 atoms, 16 k-points, 9 steps) to 3.9 min (48 atoms, 12 k-points, 8 steps) on 16 vCPUs, summing to 6.0 min.", "r²SCAN single point, 2 runs (cell with vacuum): 23 s (40 atoms, 16 k-points) and 32 s (48 atoms, 12 k-points) on 16 vCPUs (AMD EPYC).", "r²SCAN single point (24 atoms, 16 k-points, cell with vacuum): 69 s on 4 vCPUs (Intel Xeon).", "r²SCAN single point with band energies (8 atoms, 100 k-points, bands at 1 k-point): 7 s on 4 vCPUs (AMD EPYC 9R45).", "HSE06 single point with band energies (8 atoms, 75 k-points, bands at 3 k-points): 23 s on 16 vCPUs (AMD EPYC).", "Together these used 7.6 vCPU-hours and 25 s of an H100.", "These runs were for 4 cuts of its faces together."]}}